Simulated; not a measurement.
{"formula": "Zr2Co", "space_group": "I4/mcm", "property": "relaxed structure and ground state", "method": {"name": "r²SCAN", "program": "ABINIT 10.8.3", "in_general": "The crystal is relaxed with density functional theory in ABINIT, a plane-wave PAW code, using r²SCAN, a meta-GGA functional, with spin. DFT starts from a learned potential's guess (PET-MAD or PET-OMat) where that lies near the starting structure, and from the starting structure too where the guess goes far. A few collinear magnetic orders are tried wherever a moment survives, and the relaxation keeps the starting symmetry unless such an order lowers it. All this is at 0 K, for perfectly ordered crystals, without zero-point energy, spin–orbit coupling, a Hubbard U or long-range dispersion forces. ABINIT's PAW files are the JTH set, which was made with PBE.", "caveats": ["In our tests r²SCAN made most magnetic metals' net moments too large, a few by over half. A weak moment can be several times too large, and even a large one may not be real.", "r²SCAN puts the magnetic metals Cr, Fe and Co too low in energy beside many of their compounds, so one that has been made can seem unstable, most of all where that element is among its competing phases. In our tests, the formation energies of CoSb, Co₂P, Zr₂Co, HfCo₂, FeGe, FeSi and Cr₃Si lay about 0.1 to 0.2 eV per atom above measured ones, but those of Pt's alloys with Cr or Fe (CrPt₃, FePt, FePt₃ and Fe₃Pt) lay about as far below."]}, "notes": ["r²SCAN puts the magnetic metals Cr, Fe and Co too low in energy beside many of their compounds, so one that has been made can seem unstable, most of all where that element is among its competing phases. In our tests, the formation energies of CoSb, Co₂P, Zr₂Co, HfCo₂, FeGe, FeSi and Cr₃Si lay about 0.1 to 0.2 eV per atom above measured ones, but those of Pt's alloys with Cr or Fe (CrPt₃, FePt, FePt₃ and Fe₃Pt) lay about as far below.", "In our tests r²SCAN made most magnetic metals' net moments too large, a few by over half. A weak moment can be several times too large, and even a large one may not be real."], "structure": {"cell": {"a": 6.307, "c": 5.568}, "sites": [["Zr", "8h", 0.175, 0.675, 0], ["Co", "4a", 0, 0, 0.25]], "relaxed_in": "r²SCAN", "starting_structure": "a measured one from the Crystallography Open Database", "before_relaxation": {"space_group": "I4/mcm", "cell": {"a": 6.364, "c": 5.518}, "sites": [["Zr", "8h", 0.1704, 0.6704, 0], ["Co", "4a", 0, 0, 0.25]]}}, "values": {"volume_Å3_per_atom": 18.46, "density_g_per_cm3": 7.24, "formation_energy_eV_per_atom": -0.163, "band_gap_eV": 0.0, "magnetic_order": "antiferromagnetic", "net_spin_moment_μB_per_formula_unit": 0.0, "largest_atomic_spin_moment_μB": 0.54}, "measured": ["Measured at an unlisted temperature: a = 6.364 Å and c = 5.518 Å (Havinga et al., Journal of the Less-Common Metals 27, 169, 1972; COD 1524514). The relaxed volume is 0.9% smaller. In the measured cell, the relaxed fractional coordinates put every atom within 0.05 Å of its measured place."], "notes_on_the_results": {"notes": ["Relaxed Zr₂Co: space group I4/mcm, 6 atoms in the primitive cell, 18.46 Å³ per atom, 7.24 g/cm³", "Neighbours: Zr has 4 Co at 2.71 Å and 11 Zr at 3.09 to 3.55 Å. Co has 8 Zr at 2.71 Å and 2 Co at 2.78 Å.", "Formation energy: −0.163 eV per atom, from ω-Zr (space group P6/mmm, lower in r²SCAN than its usual form) and ferromagnetic fcc Co (space group Fm-3m, lower in r²SCAN than its usual form).", "Magnetism: undecided, since the lowest states are too close to rank with confidence. One has a net moment of 0.4 μB per formula unit, and the results here are for another, which is antiferromagnetic, with no net moment. Spins are opposed in half of the Co–Co pairs at 2.78 Å. The spins form (101) layers 2.1 Å apart, two up and two down. The moments within atomic spheres, whose radii are about 0.4 of each atom's shortest bond and so grow with it, are Co ±0.54 μB. DFT often gives a metal weak moments that the real one lacks, so these may not be real.", "This is the lowest state found from 11 collinear starts. On the structure relaxed from parallel spins, rougher runs with fewer k-points give the states these energies in meV per Co, by the share of Co–Co pairs that are opposed: this order (half at 2.78 Å and half at 4.46 Å), −1.3; parallel, 0; parallel (0.3 to 0.6 μB on Co), +1.8; no moments, +2.6. With each relaxed and with the full k-points, this state lies 5.1 meV per Co below the state without moments. The list leaves out further states, from +3.4 up.", "This order strains the crystal by up to 0.2% and shifts atoms by up to 0.01 Å, which is averaged out in the structure above.", "Band gap (r²SCAN): none, so it is a metal. The density of states at the Fermi level, averaged over about 0.1 eV, is 0.96 per eV per atom."]}, "run_times": {"this_calculation": ["ABINIT, r²SCAN single point, 21 runs: from 67 s (6 atoms, 6×6×6 k-mesh, light settings) to 3.3 h (12 atoms, 108 k-points, spin-polarised, light settings) on 16 vCPUs, summing to 17 h.", "The learned potential PET-OMat, finite-difference Hessian to precondition DFT's relaxation, 8 runs: from 5 s (6 atoms) to 12 s (12 atoms) on 4 vCPUs, summing to 75 s.", "ABINIT, r²SCAN relaxation, 8 runs: from 4.8 min (6 atoms, 192 k-points, 3 steps) to 3.9 h (12 atoms, 256 k-points, spin-polarised, 3 steps) on 16 vCPUs, summing to 12 h.", "ABINIT, r²SCAN single point with band energies (12 atoms, 256 k-points, bands at 288 k-points, spin-polarised): 2.5 h on 16 vCPUs (Intel Xeon).", "Together these used 504 vCPU-hours."]}}